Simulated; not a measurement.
{"formula": "CaSc3Pd4", "space_group": "R-3m", "property": "relaxed structure and formation energy", "method": {"name": "r²SCAN", "program": "dft", "known_error": "On alloys and other crystals with few anions or none in our tests, it missed measured formation enthalpies by 0.05 eV per atom and volumes by 1.5% on average. Its competing phases and elements may have used any of our builds. Put on one zero, their energies agreed within 0.13 meV per atom in nine of ten, but about one magnetic run in fifty ended in another state."}, "notes": ["A learned potential took the relaxation's first steps, and DFT finished it. No distortion of lower symmetry was looked for, except any that an order of spins or orbitals brings, so the crystal may be unstable against one.", "The hull is built from a list of measured and predicted phases of these elements, in the same method. Most of those were relaxed by a learned potential and then loosely by DFT, which in a few left the potential's cell as it was.", "In our tests the cohesive energies of 22 transition metals missed by 0.4 eV per atom on average, and a compound carries its elements' errors in proportion.", "The states at the Fermi level are averaged over about 0.1 eV.", "A label such as Sc1 counts that element's sites, in the structure's order.", "The formation energy is relative to fcc Ca, hcp Sc (ferromagnetic in r²SCAN, unlike the real metal; the moments lower that metal by about 40 meV per Sc atom) and fcc Pd (ferromagnetic in r²SCAN, unlike the real metal; the moments lower that metal by about 10 meV per Pd atom)."], "structure": {"cell": {"a": 4.686, "c": 23.712}, "sites": [["Ca", "3a", 0, 0, 0], ["Sc", "3b", 0, 0, 0.5], ["Sc", "6c", 0, 0, 0.2477], ["Pd", "6c", 0, 0, 0.1305], ["Pd", "6c", 0, 0, 0.3858]], "relaxed_in": "r²SCAN", "before_relaxation": {"source": "a calculated one from the Alexandria database", "space_group": "R-3m", "cell": {"a": 4.721, "c": 23.766}, "sites": [["Ca", "3a", 0, 0, 0], ["Sc", "3b", 0, 0, 0.5], ["Sc", "6c", 0, 0, 0.248], ["Pd", "6c", 0, 0, 0.1304], ["Pd", "6c", 0, 0, 0.3853]]}}, "values": {"formation_energy_eV_per_atom": -0.833, "energy_above_hull_meV_per_atom": 33, "cohesive_energy_eV_per_atom": 4.65, "band_gap_eV": 0.0, "states_at_fermi_level_per_eV_per_atom": 0.54, "unenhanced_sommerfeld_coefficient_mJ_per_K2_per_mol_of_atoms": 1.28, "density_g_per_cm3": 6.63, "volume_Å3_per_atom": 18.79, "magnetic_order": "none", "dimensions_of_bonding": 3, "is_polar": false, "nearest_neighbours_Å": {"Sc–Pd": 2.71, "Ca–Pd": 2.98}, "neighbours": {"Ca": "8 Pd (6 at 2.98 and 2 at 3.09 Å) and 6 Sc at 3.38 Å", "Sc1": "8 Pd (2 at 2.71 and 6 at 2.84 Å) and 6 Sc at 3.32 Å", "Sc2": "8 Pd (7 at 2.78 to 2.91 and 1 at 3.28 Å), 3 Sc at 3.32 Å and 3 Ca at 3.38 Å", "Pd1": "7 Sc (1 at 2.78, 3 at 2.84 and 3 at 2.91 Å), 1 Ca at 3.09 Å and 6 Pd (3 at 3.20 and 3 at 3.28 Å)", "Pd2": "5 Sc (1 at 2.71, 3 at 2.82 and 1 at 3.28 Å), 3 Ca at 2.98 Å and 3 Pd at 3.28 Å"}, "lowest_mixture_of_other_formulas": [{"formula": "CaSc4Pd5", "space_group": "P4/mmm", "share_of_atoms": 0.625, "formation_energy_eV_per_atom": -0.874, "structure_is_from": "Alexandria"}, {"formula": "CaSc2Pd3", "space_group": "P4/mmm", "share_of_atoms": 0.375, "formation_energy_eV_per_atom": -0.846, "structure_is_from": "OQMD"}], "energy_above_that_mixture_meV_per_atom": 31}, "notes_on_the_results": {"notes": ["The crystal lies 33 meV per atom above another structure of this formula, one built by analogy with a form of LiSc₃Pd₄, in space group P4/mmm. That structure has a formation energy of −0.865 eV per atom and 18.8 Å³ per atom, and is listed with 8 atoms in its primitive cell. On its own mesh of k-points, that structure's gap is zero in r²SCAN.", "No lower state came from starting with parallel or opposed spins."]}, "run_times": {"relaxation_and_ground_state": ["The learned potential PET-MAD, first guess at the structure, which DFT may not use (8 atoms): 12 s on 4 vCPUs (Intel Xeon).", "r²SCAN single point, 10 runs: from 8 s (8 atoms, 64 k-points, spin-polarised) to 23 s (16 atoms, 128 k-points, spin-polarised, light settings) on 4 vCPUs, summing to 2.3 min.", "r²SCAN single point (16 atoms, 128 k-points, spin-polarised, light settings): 13 s on 16 vCPUs (AMD EPYC).", "r²SCAN relaxation (8 atoms, 256 k-points, 4 steps): 19 s on 4 vCPUs (Intel Xeon).", "r²SCAN single point with band energies (8 atoms, 338 k-points, bands at 154 k-points): 8 s on 16 vCPUs (Intel Xeon).", "Together these used 17 vCPU-minutes."]}}